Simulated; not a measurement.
{"formula": "La6As2P3S", "space_group": "C2/m", "property": "optical response and colour of a metal", "method": {"name": "r²SCAN+rVV10", "program": "dft", "known_error": "In our tests on 21 metals, its reflectance near 633 nm missed the measured one by 4 percentage points in the median, but by 19 to 28 in copper, TiN and AuAl₂, and in an earlier test by 38 in VN."}, "notes": ["The spectrum is that of independent particles, without local fields or spin–orbit coupling. The free electrons' damping isn't calculated, but taken as 0.1 eV. The transitions between bands are smeared by 0.1 eV, and their lifetimes, which would smooth peaks and dips, are left out.", "A reflectance is a flat surface's at normal incidence, and the colour is that of its mirror reflection in daylight. They and ε are means over polarisations. The film is free-standing and has that mean ε, and the sunlight is AM1.5G. The sphere is far smaller than the wavelength, and a value for a range is a mean over photon energy.", "r²SCAN+rVV10 misplaces the f levels of La, so the transitions from or to them are unreliable.", "The lowest plasmon is taken as the first energy at which ε₁ rises through zero with an ε₂ under 2, or under 5 if that zero is sharp. The strongest peak of energy loss can lie far higher."], "structure": {"cell": {"a": 18.688, "b": 4.287, "c": 8.576, "beta": 103.34}, "sites": [["La", "4i", 0.1657, 0, 0.0862], ["La", "4i", 0.1677, 0, 0.5798], ["La", "4i", 0.4984, 0, 0.7536], ["As", "4i", 0.3348, 0, 0.1694], ["P", "2a", 0, 0, 0], ["P", "4i", 0.3341, 0, 0.6656], ["S", "2c", 0, 0, 0.5]], "relaxed_in": "r²SCAN+rVV10", "starting_structure": "a calculated one from the Alexandria database"}, "values": {"unscreened_plasma_energy_of_free_electrons_eV": 2.88, "least_unscreened_plasma_energy_over_polarisations_eV": 2.79, "polarisation_of_plasmon_and_onset": "none, as they are those of the mean ε", "lowest_plasmon_eV": 0.87, "interband_onset_eV": null, "width_of_clear_window_above_plasmon_eV": 0.33, "reflectance_percent": {"450 nm": 30, "550 nm": 30, "633 nm": 31, "650 nm": 32}, "permittivity_at_633_nm": {"ε1": 8.4, "ε2": 7.0}, "interband_ε2": {"0.5 eV": 0.64, "0.75 eV": 0.23, "1 eV": 0.24, "1.25 eV": 1.4, "1.5 eV": 4.2, "2 eV": 6.9, "3 eV": 7.0, "5 eV": 7.7}, "colour_CIELAB": {"L*": 62, "a*": 2, "b*": 1, "C*": 2}, "sunlight_absorbed_by_an_opaque_piece_percent": 68, "daylight_through_a_10_nm_film_percent": 50, "width_of_hyperbolic_range_eV": 0.0, "absorption_of_a_small_sphere_in_water_um2_per_um3": {"400 to 700 nm": 10, "700 to 1350 nm": 3.1}, "mean_interband_ε2_from_800_to_2500_nm": 1.2}, "ground_state": {"method": "r²SCAN+rVV10", "program": "dft", "energy_above_hull_meV_per_atom": 6, "magnetic_order": "none"}, "notes_on_the_results": {"notes": ["The free electrons' plasma energy is 2.88 eV (2.9 along b, 2.9 nearly perpendicular to the ab plane and 2.8 at 8° from a). With the transitions between bands, the lowest plasmon lies at 0.87 eV, where the mean ε₁ rises through zero and ε₂, with the free electrons' part, is 1.4.", "Up to 8 eV, the mean ε₂ of the transitions between bands has local peaks of 10 at 4.3 eV and 8.9 at 6.5 eV. It is already over 1 at 0.3 eV, the lowest energy that is looked at, so no onset is given. But it falls under 1 higher up. Counting only energies below 5 eV, it stays there longest from 0.45 eV, and that stretch ends at 1.20 eV. It stays under 1 from the plasmon up to 1.20 eV, which is a clear window of 0.33 eV.", "Between 0.5 and 5 eV, a small sphere of it in water absorbs with its most prominent peak at 0.78 eV, where its cross-section for each volume is 41 μm² per μm³ and ε is −3.3 + 1.9i for the polarisation that absorbs most. The sphere's plasmon needs ε₁ near −3.5 and a small ε₂.", "From 6.48 eV to 6.56 eV, ε₁ is negative for one polarisation and positive for another. But to count as hyperbolic it has to be larger in size than ε₂ in both, and no such range is 0.05 eV wide. Within that stretch it comes nearest at 6.53 eV, where ε is −0.24 + 8.9i along b and 0.28 + 9.2i along a."]}, "run_times": {"this_property": ["r²SCAN+rVV10 single point with independent-particle optics (12 atoms, 200 k-points, 100-point k-mesh for the optics, 223 bands, k·p interpolation between the k-points): 78 s on 16 vCPUs (AMD EPYC)."]}}